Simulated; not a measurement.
{"formula": "Sn2SeS", "space_group": "R-3m", "property": "orbital make-up of the electronic states", "method": {"name": "r²SCAN+rVV10, with Löwdin's projections of the states", "program": "our DFT code", "known_error": "In our tests on 61 crystals, our DFT code and VASP agreed within 0.05 eV on a centre and 1 point on a share nine times in ten, but another choice of orbitals often changes a share by 10 to 60% of itself, and typically moves a centre by 0.1 eV, or by 0.3 for an early metal's d and 0.7 for a metal's p."}, "notes": ["Our DFT code projects the states on free atoms' orbitals, made orthogonal by Löwdin's method, and our own script averages over energy, so counts and shares are approximate.", "A shell's centre is the mean energy of the middle 80% of its filled states, over all its element's atoms, and its marks are the means around their 10% and 90% points. Its count includes its share of the bonds, so a formally empty shell has one too.", "Energies are from the Fermi level, and states are counted down to −17 eV. A shell may have gaps between its marks, so its centre is a mean and needn't be a level. Weight in a distant band can pull a mark far out, and the centre too.", "Densities of states are of both spins, and are converged to about 5%, except beside narrow peaks and in dips. Those at the Fermi level are averaged over about 0.1 eV, so beside a steep edge they take in its tail.", "The rest of the states lies in shells that aren't named, such as most elements' outer s, or in no orbital, as between the atoms.", "These states are calculated without spin–orbit coupling, which would split Se 4p and Sn 5p.", "The remaining notes are on the crystal's structure and ground state.", "The ground state's two gaps alone don't show whether spin–orbit coupling has inverted the bands."], "caution": "The crystal's structure or ground state is in some doubt; see the notes after the results.", "structure": {"cell": {"a": 4.163, "c": 20.379}, "sites": [["Sn", "6c", 0, 0, 0.2467], ["Se", "3a", 0, 0, 0], ["S", "3b", 0, 0, 0.5]], "relaxed_in": "r²SCAN+rVV10", "starting_structure": "a calculated one from the Alexandria database"}, "values": {"filled_shells": {"Sn 5s": {"electrons_per_atom": 1.9, "centre_eV": -6.36, "lower_mark_eV": -9.5, "upper_mark_eV": -1.3}, "Sn 5p": {"electrons_per_atom": 1.7, "centre_eV": null, "lower_mark_eV": null, "upper_mark_eV": -1.6}, "Se 4p": {"electrons_per_atom": 4.5, "centre_eV": -3.72, "lower_mark_eV": -7.2, "upper_mark_eV": -1.5}, "S 3p": {"electrons_per_atom": 4.6, "centre_eV": -3.97, "lower_mark_eV": -7.3, "upper_mark_eV": -1.6}}, "states_at_the_fermi_level_per_eV_per_atom": 0.016, "mean_states_per_eV_per_atom_in_ranges_from_the_fermi_level": {"−1.5 to 0 eV": 0.31, "−0.3 to 0 eV": 0.029, "0 to 0.3 eV": 0.034, "0 to 1.5 eV": 0.34}, "shares_at_the_fermi_level_percent": {"Sn 5p": 51, "Sn 5s": 13, "Se 4p": 10, "S 3p": 10, "the rest": 15}, "states_at_the_fermi_level_per_eV_per_atom_of_its_element": {"Sn 5s": 0.004, "Sn 5p": 0.016, "Se 4p": 0.006, "S 3p": 0.006}}, "ground_state": {"method": "r²SCAN+rVV10", "program": "our DFT code", "energy_above_hull_meV_per_atom": 72, "magnetic_order": "none"}, "notes_on_the_results": {"notes": ["Part of Sn 5p lies far down, among the s bands, which pull its lower mark down to −13.6 eV, and can pull its centre too, which comes out at −5.08 eV, so neither is given as a value.", "Within 1.5 eV of the Fermi level the density of states, per eV and atom and averaged over about 0.1 eV, is highest (0.74) at the upper end of that range. Within 1.5 eV of the Fermi level it is lowest (0.010) at +0.05 eV.", "The remaining notes are on the crystal's structure and ground state.", "Another structure of this formula, one from the Materials Project in space group Pmc2_1, lies 67 meV per atom below the crystal.", "The ground state's bands, in r²SCAN+rVV10, touch or overlap only slightly, and that functional can close a real gap."]}, "run_times": {"this_property": ["Our DFT code, r²SCAN+rVV10 single point with density of states (4 atoms, 8×8×8 k-mesh, 19×19×19 k-mesh for the density of states): 9 s on 16 vCPUs (AMD EPYC)."]}}